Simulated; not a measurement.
{"formula": "InSiSe3", "space_group": "C2/m", "property": "Bader charges", "method": {"name": "r²SCAN+rVV10, with Bader's analysis of the density", "program": "our DFT code", "known_error": "In our tests on over 100 crystals, our DFT code's and VASP's mean charges of an element differed by 0.01 e in the median, and by about 0.3 e at most, in perchlorates, where our DFT code's match a calculation with all the electrons."}, "notes": ["Sites are numbered by element in the order of the structure's list, and are given only where an element's atoms differ by 0.05 e or more.", "A Bader charge is not an oxidation state: in a salt it's usually smaller, and in an alloy it also counts how the atoms share the space.", "Our own script averages the atoms' charges, and gives any maximum of the density on a bond between two like atoms of a non-metal or metalloid to those atoms."], "caution": "The crystal's structure or ground state is in some doubt; see the notes after the results.", "structure": {"cell": {"a": 13.063, "b": 3.724, "c": 10.424, "beta": 91.78}, "sites": [["In", "4i", 0.0912, 0, 0.4362], ["Si", "4i", 0.403, 0, 0.2054], ["Se", "4i", 0.1432, 0, 0.9197], ["Se", "4i", 0.3118, 0, 0.3888], ["Se", "4i", 0.4239, 0, 0.7574]], "relaxed_in": "r²SCAN+rVV10", "starting_structure": "a calculated one from the Alexandria database"}, "values": {"mean_charges_e": {"In": 0.89, "Si": 2.09, "Se": -0.99}, "charges_of_unlike_sites_e": {"Se1": -1.0, "Se2": -1.04, "Se3": -0.94}, "mean_basin_volumes_Å3": {"In": 19.5, "Si": 9.4, "Se": 32.6}}, "ground_state": {"method": "r²SCAN+rVV10", "program": "our DFT code", "energy_above_hull_meV_per_atom": 112, "magnetic_order": "none"}, "notes_on_the_results": {"notes": ["The remaining notes are on the crystal's structure and ground state.", "The crystal lies 112 meV per atom above another structure of this formula, one built by analogy with a form of InSiTe₃, in space group P-31m.", "At its size, the gap in r²SCAN+rVV10 is typically 20 to 40% too narrow, by our tests, and can be under half the real one."]}, "run_times": {"this_property": ["Our DFT code, r²SCAN+rVV10 single point with Bader charges (10 atoms, 160 k-points): 13 s on 16 vCPUs (AMD EPYC)."]}}